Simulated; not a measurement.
{"formula": "RhAl", "space_group": "Pm-3m", "property": "dilute substitutional solute", "of": {"solute": "Si"}, "method": {"name": "r²SCAN supercell, relaxed in a fixed cell and corrected for its strain", "program": "dft", "known_error": "In pure non-magnetic metals, plain r²SCAN missed 22 measured heats of solution by 0.13 eV on average and up to 0.5, 32 changes of volume by 0.6 Å³ and up to 3.8, with transition metals' the worst, and 18 bindings with a vacancy by 0.07 eV and up to 0.2, and all three heats at saturation were 0.3 to 0.7 eV too high; no compound was checked."}, "notes": ["One atom of Si took the place of one of Al or Rh in a supercell of 64 atoms that repeats every 10.3 Å, and the atoms were relaxed in the fixed cell. Each of two unlike sites was calculated."], "values": {"replaces": "Al", "heat_of_solution_from_its_element_eV": -1.21, "chemical_potential_of_the_replaced_atom_for_that_heat_from_its_element_eV": -2.33, "heat_of_solution_at_saturation_eV": 0.48, "change_of_volume_Å3_per_solute_atom": -1.2, "strongest_binding_with_a_neighbouring_vacancy_that_is_not_rare_at_that_chemical_potential_eV": 0.35, "that_vacancy_is_of": "Al"}, "structure": {"cell": {"a": 2.978}, "sites": [["Rh", "1a", 0, 0, 0], ["Al", "1b", 0.5, 0.5, 0.5]], "relaxed_in": "r²SCAN", "starting_structure": "a calculated one from the Materials Project"}, "ground_state": {"method": "r²SCAN", "program": "dft", "energy_above_hull_meV_per_atom": 0, "magnetic_order": "none"}, "notes_on_the_results": {"notes": ["Its heat of solution on Al is −1.21 eV, counted from Si (space group Fd-3m), so dissolving it gives off heat. That is for the growth of the host that favours the solute most, with a chemical potential, counted from the element at 0 K, of −2.33 eV for Al, in equilibrium with elemental Rh. The heat would be 1.80 eV on Rh, in the growth that favours each. So those differences needn't be site preferences. The Si prefers the site of Al to that of Rh by 5.04 eV where the host is grown poorest in Al, and the site of Al to that of Rh by 0.98 eV where it is poorest in Rh. At saturation the heat on Al is 0.48 eV, with chemical potentials, counted from the elements at 0 K, of −0.79 eV for Si and −1.43 eV for Al, in equilibrium with solid RhSi from the Materials Project. The higher the heat at saturation, the less dissolves.", "With the Si on Al, relaxing moves the nearest atoms: 8 Rh by 0.05 Å inwards; 6 Al by 0.02 Å outwards. The Si stays on the site, and as nearest neighbours has 8 Rh at 2.53 Å and 6 Al at 3.00 Å. By the cell's stress and the host's bulk modulus, each atom of Si would shrink the crystal by 1.2 Å³, or 9% of a mean atom's volume. This state has no moments, and no run started with one on the solute.", "On Rh the Si would change the volume by +3.1 Å³, and has 8 Al at 2.60 Å and 6 Rh at 2.97 Å.", "Its binding energy with a vacancy of Al at 2.98 Å is 0.35 eV, so they attract. There the Si, which is on Al, moves 0.08 Å towards the empty site. With other neighbours it is 0.16 eV for Rh at 2.58 Å. Each is counted from the solute and the vacancy in cells of their own, with every cell corrected for its strain. A lone vacancy takes −0.20 eV on Al and 2.01 eV on Rh, in the growth for which the heat of solution is given. A kind that takes over 0.3 eV more than the cheapest is rare, and its binding doesn't count.", "No site between the atoms was calculated. Each cell was relaxed again after the Si, or a lone vacancy's neighbour, had been pushed 0.3 Å off its place, so that no symmetry could hold it. That gained no more than 0.02 eV. A lower form may still have been missed. Zero-point motion and the entropy of vibrations are left out."]}, "run_times": {"this_property": ["Choice of a supercell: 5 s on 16 vCPUs (AMD EPYC).", "r²SCAN single point, 3 runs (2 atoms, 6,912 k-points): 6 to 7 s each on 4 vCPUs (AMD EPYC), summing to 19 s.", "r²SCAN single point, 12 runs: from 18 s (63 atoms, 3×3×3 k-mesh, spin-polarised) to 86 s (63 atoms, 6×6×6 k-mesh) on 16 vCPUs (AMD EPYC), summing to 8.0 min.", "r²SCAN relaxation in a fixed cell, 18 runs (3×3×3 k-mesh): from 9 s (63 atoms, 5 steps) to 99 s (64 atoms, 6 steps) on 16 vCPUs (AMD EPYC), summing to 12 min.", "Together these used 5.4 vCPU-hours.", "Its runs, timed or not, include those on the perfect crystal, but not any shared ones behind its elements' energies and its competing phases."]}}